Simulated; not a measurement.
{"property": "binding energies and charge levels of a defect pair", "host": "3C-SiC", "formula": "SiC", "space_group": "F-43m", "defect": "Al on a site of Si next to B on a site of Si", "symbol": "Al_Si–B_Si", "method": "The defects' values and the gaps are calculated by DFT, and not measured. The main ones are the hybrid HSE06's, with r²SCAN's beside them where those were obtained. The program is the DFT code, a plane-wave PAW code, at 420 eV, with one mean-value k-point in each supercell. In every functional the cell is held at r²SCAN's lattice, and the host's sites and the distances between them are r²SCAN's. At each charge r²SCAN relaxed many starts in the small cell (sites, bonds made or broken, spins and random moves), and the best of those in the main cell. HSE06 then relaxed the best few at the charges that might be stable, with further starts where a carrier might settle on one atom. In the main cell the lowest states' energies add r²SCAN's change from that k-point to a 2×2×2 mesh. Charged cells have Kumagai and Oba's correction (Phys. Rev. B 89, 195205), by our own code, with the static permittivity. Band edges are the perfect crystal's in the same functional, a hybrid's from a coarse mesh plus r²SCAN's change to a fine one, and they aren't shifted to the measured gap. As a check of the size, r²SCAN's lowest structures were relaxed again in the large cell. There is no spin–orbit coupling, dispersion term or vibrational energy. Each run's spin is collinear and fixed. Open shells with no net spin were tried only on dangling bonds in a covalent crystal, or where some moments had turned over by themselves. Holes on separate anions were mostly tried only with parallel spins, so their net spin is undecided.", "known_error": "Against 60 measured levels of pairs, most of them in Si and none a deep one in an oxide, this method's HSE06 missed by 0.09 eV on average and by at most 0.42, so close levels or spins may be in the wrong order, and 14 of the 60 came out metastable or at or beyond a band's edge. Against 18 measured binding energies HSE06 missed by 0.21 eV on average and by at most 0.74, nearly always binding too strongly. Other functionals' values weren't checked against measurements. Levels in wide-gap oxides and nitrides are probably less sure, since they move with the share of exact exchange. The large cell moved about 95% of r²SCAN's levels and bindings by 0.09 eV or less, though it tends to move a layered host's further. Searching 61 defects again, with three times the random moves, found a lower state in HSE06 for 5 of them, by 0.2 to 0.5 eV, and at 7 of 183 stable charges.", "definitions": "The two parts are nearest neighbours of their kinds of site, and an interstitial lies beside its partner or on an atom beside it. A binding energy is the separate parts' energy less the pair's, so it's positive where they attract. At a fixed charge the parts share it in the cheapest way that their counted states allow, which may leave a hole (h⁺) or an electron (e⁻) to the crystal. At a given Fermi level each has its own stable charge, and electrons come and go at that level. A neutral defect is the lowest of its neutral state and its charged ones with their carriers given to the crystal, at the band's edge or self-trapped. Each charge has the lowest sites, shape and spin that were found for it, so a level may join states on unlike sites. Levels are thermodynamic. Stable charges, structures and unlabelled values are HSE06's. A level at or just beyond an edge is of a localised state, and may lie inside the real gap, above all where HSE06's is too narrow. Another functional's values are for the same charges, from its own valence band, and may lie outside its own gap. They're left out where no such state was obtained in it, or its lowest isn't counted. A state isn't counted if a carrier has over 30% of its weight spread on the far half of the atoms, so shallow, hydrogen-like levels are missing, and such a donor or acceptor shows as charged across the gap. Nor is one in which the host breaks down at an extreme charge, by joining its anions with more holes than the parts bring or by further atoms leaving their sites, though most that have a milder charge's shape do count, as do most pairs with v_O at +2. Such states weren't searched in full. A state's energy is its cell's less the perfect cell's, with its electrons exchanged at the valence band's top and no reservoir for its atoms. Its nearest atoms are in Å from its middle. An atom's moment is the spin in its share of the cell, which can be a neighbour's dangling bond's. A small v is a vacancy.", "notes_with_values_in_HSE06_unless_they_name_another_method": ["Some of these results are doubtful; see the notes after them."], "band_gap_eV": {"HSE06": 2.23, "r2SCAN": 1.71}, "binding_energies": {"at_fixed_charge": [{"reaction": "Al_Si(0) + B_Si(0) → Al_Si–B_Si(0)", "binding_eV": {"HSE06": 0.4}}, {"reaction": "Al_Si(-1) + B_Si(0) → Al_Si–B_Si(-1)", "binding_eV": {"HSE06": 0.14}}, {"reaction": "Al_Si(-1) + B_Si(-1) → Al_Si–B_Si(-2)", "binding_eV": {"HSE06": -0.48, "r2SCAN": -0.48, "r2SCAN_in_the_large_cell": -0.48}}], "by_fermi_level_in_HSE06": [{"fermi_level": "the valence band's top", "reaction": "Al_Si(0) + B_Si(0) → Al_Si–B_Si(0)", "binding_eV": {"HSE06": 0.4}}, {"fermi_level": "mid-gap", "reaction": "Al_Si(-1) + B_Si(-1) → Al_Si–B_Si(-2)", "binding_eV": {"HSE06": -0.48}}, {"fermi_level": "the conduction band's bottom", "reaction": "Al_Si(-1) + B_Si(-1) → Al_Si–B_Si(-2)", "binding_eV": {"HSE06": -0.48}}], "between_neutral_defects_in_HSE06": {"binding_eV": {"HSE06": 0.4}, "with_their_carriers_in_the_crystal": []}, "further_apart_in_r2SCAN": {"charge": -2, "about": "Some pairings beyond nearest neighbours, on the nearest pair's kinds of site, each relaxed once at its spin, with no search. A negative energy means that it's bound more strongly.", "pairings": [{"sites_apart_Å": 4.36, "energy_above_the_nearest_pair_eV": {"r2SCAN": -0.16}}]}}, "stable_charges_in_HSE06": [0, -1, -2], "charge_transition_levels": [{"transition": "(0/-1)", "above_valence_band_eV": {"HSE06": 0.5, "r2SCAN": 0.27, "r2SCAN_in_the_large_cell": 0.29}, "below_conduction_band_in_HSE06_eV": 1.72}, {"transition": "(-1/-2)", "above_valence_band_eV": {"HSE06": 1.01, "r2SCAN": 0.75, "r2SCAN_in_the_large_cell": 0.76}, "below_conduction_band_in_HSE06_eV": 1.22}], "parts_alone": {"Al_Si": {"stable_charges_in_HSE06": [0, -1], "charge_transition_levels": [{"transition": "(0/-1)", "above_valence_band_eV": {"HSE06": 0.24}, "below_conduction_band_in_HSE06_eV": 1.99}]}, "B_Si": {"stable_charges_in_HSE06": [0, -1], "charge_transition_levels": [{"transition": "(0/-1)", "above_valence_band_eV": {"HSE06": 0.4}, "below_conduction_band_in_HSE06_eV": 1.83}], "levels_at_or_just_beyond_an_edge_in_HSE06": [{"transition": "(+1/0)", "above_valence_band_eV": {"HSE06": 0.01}, "below_conduction_band_in_HSE06_eV": 2.22}]}}, "states": [{"method": "HSE06, with r²SCAN's change to the finer mesh in its energy", "charge": 1, "stable_for_fermi_levels_eV": null, "net_spin_μB": 1, "structure": "One B lies 0.44 Å from a 4-fold site of Si, with 3 C at 1.60 to 1.66 Å. One Al lies on a 4-fold site of Si, with 4 C at 1.97 to 2.06 Å. Those two atoms are 3.10 Å apart. Its largest moments, in μB, are 0.31 on C.", "energy_eV": {"HSE06": 583.9}, "of_which_Kumagai_Oba_correction_eV": 0.051}, {"method": "HSE06, with r²SCAN's change to the finer mesh in its energy", "charge": 0, "stable_for_fermi_levels_eV": [0.0, 0.5], "net_spin_μB": 0, "structure": "One B lies 0.34 Å from a 4-fold site of Si, with 3 C at 1.61 to 1.66 Å. One Al lies on a 4-fold site of Si, with 4 C at 1.95 to 2.16 Å. Those two atoms are 2.82 Å apart.", "energy_eV": {"HSE06": 583.604}, "of_which_Kumagai_Oba_correction_eV": 0, "nearest_atoms": ["B -0.99 0.99 0.09", "Al 0.99 -0.99 -0.09", "C -0.31 0.31 -1.20", "C -2.18 0.16 0.91", "C -0.16 2.18 0.91", "C -0.15 -2.13 1.01", "C 2.13 0.15 1.01", "C 2.12 -2.11 -1.27", "C -2.35 2.35 -1.34"], "next_state_found": {"method": "HSE06, with r²SCAN's change to the finer mesh in its energy", "higher_by_eV": {"HSE06": 0.15}, "net_spin_μB": 0, "structure": "One Al lies on a 4-fold site of Si, with 4 C at 1.95 to 2.01 Å. One B lies 0.42 Å from a 4-fold site of Si, with 3 C at 1.64 Å. Those two atoms are 3.45 Å apart."}}, {"method": "HSE06, with r²SCAN's change to the finer mesh in its energy", "charge": -1, "stable_for_fermi_levels_eV": [0.5, 1.01], "net_spin_μB": 1, "structure": "One B lies on a 4-fold site of Si, with 4 C at 1.69 to 1.86 Å. One Al lies on a 4-fold site of Si, with 4 C at 1.95 to 2.12 Å. Those two atoms are 3.04 Å apart. Its largest moments, in μB, are 0.41 on C and 0.15 on C.", "energy_eV": {"HSE06": 584.106}, "of_which_Kumagai_Oba_correction_eV": 0.207, "nearest_atoms": ["B -1.07 1.07 0.01", "Al 1.07 -1.07 -0.01", "C -0.20 0.20 -1.13", "C -0.08 2.12 0.98", "C -2.12 0.08 0.98", "C -2.13 2.13 -1.09", "C -0.07 -2.21 1.09", "C 2.21 0.07 1.09", "C 2.20 -2.20 -1.19"], "next_state_found": {"method": "HSE06, with r²SCAN's change to the finer mesh in its energy", "higher_by_eV": {"HSE06": 0.13}, "net_spin_μB": 1, "structure": "One Al lies on a 4-fold site of Si, with 4 C at 1.97 to 2.00 Å. One B lies 0.39 Å from a 4-fold site of Si, with 3 C at 1.61 to 1.67 Å. Those two atoms are 3.07 Å apart. Its largest moments, in μB, are 0.61 on C."}}, {"method": "HSE06, with r²SCAN's change to the finer mesh in its energy", "charge": -2, "stable_for_fermi_levels_eV": [1.01, 2.23], "net_spin_μB": 0, "structure": "One Al lies on a 4-fold site of Si, with 4 C at 1.97 to 2.00 Å. One B lies on a 4-fold site of Si, with 4 C at 1.71 to 1.78 Å. Those two atoms are 3.03 Å apart.", "energy_eV": {"HSE06": 585.117}, "of_which_Kumagai_Oba_correction_eV": 0.709, "nearest_atoms": ["Al 1.07 1.07 -0.01", "B -1.07 -1.07 0.01", "C -0.11 -0.11 1.05", "C -2.10 -2.10 1.01", "C -2.09 -0.05 -1.03", "C -0.05 -2.09 -1.03", "C -0.03 2.25 -1.16", "C 2.25 -0.03 -1.16", "C 2.24 2.24 1.12"]}], "search": {"charges_tried": [-4, -3, -2, -1, 0, 1, 2], "r2SCAN_relaxations_in_the_small_cell": 261, "r2SCAN_relaxations_in_the_main_cell": 27, "HSE06_relaxations": 9}, "host_crystal": {"lattice": "relaxed in r²SCAN", "primitive_cell_Å": ["2.1781 -2.1781 0.0000", "-2.1781 0.0000 -2.1781", "2.1781 2.1781 0.0000"], "atoms_Å": ["Si 0.0000 0.0000 0.0000", "C 1.0891 -1.0891 -1.0891"], "static_permittivity_in_r2SCAN_xx_yy_zz": [9.8, 9.8, 9.8], "supercells": {"small": {"atoms": 90, "nearest_image_Å": 10.2}, "main": {"atoms": 216, "nearest_image_Å": 13.1, "matrix": [[-3, 0, 3], [-3, 0, -3], [-3, -6, -3]], "k_point": [0.23, -0.23, -0.25]}, "large": {"atoms": 512, "nearest_image_Å": 17.4}}}, "notes_on_the_results": {"notes_with_values_in_HSE06_unless_they_name_another_method": ["Al_Si(0) is at one k-point alone, with no change to the finer mesh."]}, "run_times": ["search of many r²SCAN relaxations, four at a time, in the small cell, 11 runs (90 atoms): 221 to 886 s each on 16 vCPUs (AMD EPYC).", "r²SCAN relaxation, in the main cell, 29 runs: 47 to 215 s each on 8 vCPUs (AMD EPYC).", "HSE06 band edges, in the primitive cell (2 atoms): 6 s on 32 vCPUs (AMD EPYC).", "r²SCAN band edges, in the primitive cell, 2 runs (2 atoms): 4 to 17 s each on 32 vCPUs (AMD EPYC).", "HSE06 relaxation, in the main cell, 10 runs: 5 to 17 s each on one H100.", "r²SCAN single point, in the main cell on 2×2×2 k-points, 18 runs: 60 to 390 s each on 16 vCPUs (AMD EPYC, Intel Xeon).", "r²SCAN single point, in the main cell, 8 runs: 25 to 133 s each on 8 vCPUs (AMD EPYC, Intel Xeon).", "r²SCAN relaxation, in the large cell, 4 runs: 6 to 10 s each on one H100."]}